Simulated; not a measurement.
{"formula": "TiCo8", "space_group": "I4/mmm", "property": "relaxed structure and formation energy", "method": {"name": "r²SCAN", "program": "dft", "known_error": "On magnetic metals in our tests, it missed measured formation enthalpies by 0.08 eV per atom and volumes by 2% on average. Its competing phases and elements may have used any of our builds. Put on one zero, their energies agreed within 0.13 meV per atom in nine of ten, but about one magnetic run in fifty ended in another state."}, "notes": ["A learned potential took the relaxation's first steps, and DFT finished it. No distortion of lower symmetry was looked for, except any that an order of spins or orbitals brings, so the crystal may be unstable against one.", "The hull is built from a list of measured and predicted phases of these elements, in the same method. Most of those were relaxed by a learned potential and then loosely by DFT, which in a few left the potential's cell as it was.", "In our tests the cohesive energies of 22 transition metals missed by 0.4 eV per atom on average, and a compound carries its elements' errors in proportion.", "The states at the Fermi level are averaged over about 0.1 eV.", "A label such as Co1 counts that element's sites, in the structure's order.", "The formation energy is relative to ω-Ti (lower in r²SCAN than its usual form) and ferromagnetic fcc Co (lower in r²SCAN than its usual form).", "Our list of phases has no other structure of this formula, so none was compared.", "r²SCAN puts the magnetic metals Cr, Fe and Co too low in energy beside many of their compounds, so one that has been made can seem unstable, most of all where that element is among its competing phases. In our tests, the formation energies of CoSb, Co₂P, Zr₂Co, HfCo₂, FeGe, FeSi and Cr₃Si lay about 0.1 to 0.2 eV per atom above measured ones, but those of Pt's alloys with Cr or Fe (CrPt₃, FePt, FePt₃ and Fe₃Pt) lay about as far below.", "r²SCAN can give a metal moments that are too large, or that the real one lacks, and can choose the wrong order."], "structure": {"cell": {"a": 7.553, "c": 3.551}, "sites": [["Ti", "2a", 0, 0, 0], ["Co", "8h", 0.3274, 0.3274, 0], ["Co", "8i", 0.3403, 0, 0]], "relaxed_in": "r²SCAN", "before_relaxation": {"source": "a calculated one from the Alexandria database", "space_group": "I4/mmm", "cell": {"a": 7.569, "c": 3.555}, "sites": [["Ti", "2a", 0, 0, 0], ["Co", "8h", 0.3264, 0.3264, 0], ["Co", "8i", 0.3398, 0, 0]]}}, "values": {"formation_energy_eV_per_atom": -0.048, "energy_above_hull_meV_per_atom": 43, "cohesive_energy_eV_per_atom": 4.77, "band_gap_eV": 0.0, "states_at_fermi_level_per_eV_per_atom": 0.69, "unenhanced_sommerfeld_coefficient_mJ_per_K2_per_mol_of_atoms": 1.61, "density_g_per_cm3": 8.51, "volume_Å3_per_atom": 11.25, "magnetic_order": "ferrimagnetic", "kind_of_order_is_decided_in_this_method": true, "net_moment_μB_per_formula_unit": 12.46, "dimensions_of_bonding": 3, "is_polar": false, "nearest_neighbours_Å": {"Co–Co": 2.41, "Ti–Co": 2.56}, "neighbours": {"Ti": "12 Co (8 at 2.56 and 4 at 2.57 Å) [cuboctahedron]", "Co1": "10 Co at 2.43 to 2.61 Å and 2 Ti at 2.56 Å [cuboctahedron]", "Co2": "11 Co at 2.41 to 2.54 Å and 1 Ti at 2.57 Å [cuboctahedron]"}, "shortest_distances_of_other_pairs_Å": {"Ti–Ti": 3.55}, "lowest_mixture_of_other_formulas": [{"formula": "Co", "share_of_atoms": 0.778}, {"formula": "TiCo", "space_group": "Pm-3m", "share_of_atoms": 0.222, "formation_energy_eV_per_atom": -0.408, "structure_is_from": "the Materials Project"}], "energy_above_that_mixture_meV_per_atom": 43}, "notes_on_the_results": {"notes": ["The relaxed crystal is itself among the listed phases, one from Alexandria."]}, "run_times": {"relaxation_and_ground_state": ["The learned potential PET-OMat, first guess at the structure, which DFT may not use (9 atoms): 8 s on 4 vCPUs (AMD EPYC).", "r²SCAN single point, 4 runs (9 atoms, spin-polarised): from 11 s (81 k-points) to 3.7 min (320 k-points, light settings) on 4 vCPUs, summing to 5.8 min.", "r²SCAN single point, 11 runs (spin-polarised, light settings): from 21 s to 58 s (both of those: 9 atoms, 320 k-points) on one H100 GPU, summing to 6.7 min.", "r²SCAN single point, 5 runs (9 atoms, 320 k-points, spin-polarised, light settings): 66 s to 2.1 min each on 16 vCPUs, summing to 7.6 min.", "r²SCAN relaxation (9 atoms, 375 k-points, spin-polarised, 6 steps): 52 s on 4 vCPUs (Intel Xeon Platinum 8375C).", "r²SCAN relaxation, 3 runs (18 atoms, spin-polarised): from 16 s (180 k-points, 3 steps) to 33 s (448 k-points, 4 steps) on 16 vCPUs, summing to 68 s.", "r²SCAN single point, 38 runs: from 8 s (9 atoms, 320 k-points, light settings) to 1.8 min (9 atoms, 320 k-points, spin-polarised, light settings) on 4 vCPUs, summing to 20 min.", "r²SCAN single point, with its SCF unconverged, 16 runs (spin-polarised, light settings): from 1.7 min to 9.8 min (both of those: 9 atoms, 320 k-points) on 4 vCPUs, summing to 84 min.", "r²SCAN single point with band energies (9 atoms, 1,029 k-points, bands at 229 k-points, spin-polarised): 1.9 min on 4 vCPUs (Intel Xeon Platinum 8259CL).", "Together these used 9.9 vCPU-hours and 6.7 min of an H100."]}}